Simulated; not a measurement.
{"title": "HF splitting its H–F bond, from starts over Ga and NH, on GaN(10-10), with one NH₂ on each top Ga and one H on each top N", "sort": "an etchant's dissociation", "process": "chemical etching, by neutral molecules or atoms in a vacuum, with no ions, light or solvent", "equation": "*NH + HF(g) → F (held as an anion, with a Bader charge of -0.8, near the surface but with no covalent bond to it) + *NH–H", "notation": "A star marks an atom that is bound to the rest of the solid, a dot a dangling bond, and (g) one molecule or atom in the gas.", "surface": "GaN(10-10), with one NH₂ on each top Ga and one H on each top N.", "molecules": ["HF, hydrogen fluoride"], "series": [{"series": "A molecule parts over two of the surface's atoms (the proton's relay: none; the surface: GaN(10-10), with one NH₂ on each top Ga and one H on each top N; the atoms to which its halves are drawn: Ga and NH)", "what_changes": "the etchant", "here": "HF"}, {"series": "A molecule parts over two of the surface's atoms (the etchant: HF; the surface: GaN(10-10), with one NH₂ on each top Ga and one H on each top N; the atoms to which its halves are drawn: Ga and NH)", "what_changes": "the proton's relay", "here": "none"}, {"series": "A molecule parts over two of the surface's atoms (the etchant: HF; the proton's relay: none; the atoms to which its halves are drawn: a cation and NH)", "what_changes": "the surface and its site", "here": "GaN(10-10), with one NH₂ on each top Ga and one H on each top N; Ga and NH"}], "method": {"slab": "The slab was cut from the bulk crystal, with 4 bilayers and the same ending on its back. That and the lowest 2 bilayers are held. The best arrangements from annealing with the learned potential PET-MAD-S were at most 0.01 eV lower in DFT. For this record DFT relaxed all but the 72 held atoms of the slab's 144 (Ga₄₈N₆₀H₃₆), in a periodic cell of 10.85 by 10.35 Å at 118° (0.99 nm²) that is 27.5 Å high. The cell's sides and the held atoms' places were set beforehand, with our DFT code, another plane-wave PAW code.", "dft": "Plane-wave PAW DFT in VASP 6.6.1, with a cutoff of 500 eV, the Γ point alone, Gaussian smearing of 0.01 eV and a dipole correction. Each gas is one molecule in a box, at the same cutoff. The PAW datasets are VASP's F_GW_new, Ga_d, H_GW and N_GW_new, whose projectors are applied in real space on slabs. Structures were converged on r²SCAN+rVV10's own forces, to 0.03 eV/Å unless a doubt says otherwise, by our optimiser, in which a learned potential only chooses the next point. Each energy is then a single point from a fresh start, with its total moment held at a whole number. Where a closed shell on a slab had orbitals that polarise easily, or a narrow gap, a start with opposed moments was tried too, and a triplet if that won, if the gap was narrow or, in r²SCAN+rVV10, if one atom had filled and empty levels close together. A molecule with a small gap was tried at other total moments. Other methods began from r²SCAN+rVV10's moments, and on a slab kept an open shell's total. The lowest state is given, and that search can miss a lower one. The values in HSE06-D3(BJ), rev-vdW-DF2 and RPBE are such single points on r²SCAN+rVV10's structures, and not those methods' own minima or saddles. RPBE has no dispersion term, so can put a state that dispersion binds, as it does a large adsorbed molecule, far too high. Short launches in RPBE start each run, seed its spins, and print the charges of r²SCAN+rVV10's orbitals, which they then hold still. Their energies and forces, of which VASP can warn, aren't used. HSE06's exact exchange is on VASP's coarser grid (PRECFOCK = Fast), which by an estimate puts about 1% of such cases off by 0.02 to 0.05 eV, or over 10% of a small value.", "search": "Paths were searched with the potential PET-MAD (PET-MAD-S 1.6, learned from r²SCAN without spin), with D3(BJ) added. From 6 choices of reacting atoms it relaxed 240 poses with the bonds half made, tried to climb from 26 of them to saddles, and drove the bonds from 78 other starts, and found 0 paths. The choices were of these sorts: over two bonded atoms; over two atoms that aren't bonded. One of the lowest paths was then tried in DFT. A path, or another reaction altogether, may exist. Beside those counts, a second search from 37 new starts, with another learned potential, offered DFT one further path.", "zero_point_terms": "They are harmonic, from the vibrations of 11 atoms at and around the reacting bonds, with all the others held. DFT's are from central differences of 0.03 Å, which soften the turning of an X–H, so that a free H₂'s or HF's reads up to about 200i cm⁻¹. "}, "known_errors": ["This sort of step hasn't been checked against measurements. Where 17 saddles from the same search were set against experiments, mostly for small molecules on silicon and metals, r²SCAN+rVV10's energy from the gas was off by 0.38 eV on average (70% of their mean size), and too low in 16. These checks, and any counts of repeated searches, are from calculations in our DFT code, another code. The quickest 26 of 28 steps that were searched afresh in both codes had the same sort of outcome, though in one a search found only a part of the path. Their r²SCAN+rVV10 barriers and other energies differed by a mean 0.018 eV (under 2%), and by at most 0.05 eV but for two reaction energies (0.13 and 0.28 eV), whose searches probably found different products. The other 2 weren't compared.", "In a random 44 steps with a whole barrier, a harder search from another seed moved that by a mean 0.04 eV (3%), and lowered no highest saddle by over 0.05 eV, but in two it found only a barrier 0.3 or 0.5 eV (5 or 48%) higher. Of eight with a partial or stray path, it lowered one by 1.05 eV (75% of those barriers' mean). Of 11 with no barrier, it gave a saddle in one. ", "Energies are electronic ones, extrapolated to no smearing, with no zero-point, thermal or entropy terms and no spin–orbit coupling. They hold for this slab and coverage, and the slab's size wasn't varied for this case."], "doubts": ["Some of these results are doubtful; see the notes after them."], "reacting_bonds": {"mechanism_searched": "The molecule's F is drawn towards Ga, but may end elsewhere. Its H goes to NH.", "where_the_product's_search_began": "over two bonded atoms", "bonds_to_form": ["N95–H146"], "bonds_to_break": ["F145–H146"], "pairs_that_the_search_drew_together": ["Ga73–F145"]}, "outcome": "No path for this step was found, so the barrier is unknown. The search ended thus: “It reacted in another way first.” The product is the lowest that a separate search with the potential found, relaxed by DFT.", "values": [{"quantity": "barrier", "definition": "No path was found.", "eV": null}, {"quantity": "adsorption energy", "definition": "The energy of the adsorbed complex less that of the reactants apart. It's negative where the gas binds, before it reacts. Only places near the reacting sites were searched.", "eV": {"r²SCAN+rVV10": -0.66, "HSE06-D3(BJ)": -0.58, "rev-vdW-DF2": -0.57, "RPBE": -0.27}, "agreement": "The slab's 3 methods with dispersion agree on the sign, and span 0.09 eV, or 14% of r²SCAN+rVV10's value. RPBE, without dispersion, has the same sign as r²SCAN+rVV10.", "zero_point_term_to_add_eV": {"r²SCAN+rVV10": 0.05}}, {"quantity": "reaction energy, with further reactions", "definition": "The energy of the surface after the step less that of the reactants apart. It's negative where the step releases energy. It isn't that of the equation as written, since other bonds have changed too (in the surface after the step, N95–H119 parted).", "eV": {"r²SCAN+rVV10": -1.18, "HSE06-D3(BJ)": -1.09, "rev-vdW-DF2": -1.12, "RPBE": -0.73}, "agreement": "The slab's 3 methods with dispersion agree on the sign, and span 0.09 eV, or 8% of r²SCAN+rVV10's value. RPBE, without dispersion, has the same sign as r²SCAN+rVV10.", "zero_point_term_to_add_eV": {"r²SCAN+rVV10": 0.09}}], "states": {"about": "All of these are r²SCAN+rVV10's, unless a key names another method. An atom's number is its place in the cell, and a bonded neighbour is any atom within about 1.3 times the sum of the covalent radii, which at a saddle can be a mere contact. Energies count from the surface before the step, with any arriving gas far away. Stiff vibrations are the harmonic ones above 1300 cm⁻¹, of the atoms around the reacting bonds alone. A slab's gap and edges are those of the whole thin slab at its k-points, surface states and underside included, so they aren't the material's own. Where a molecule has no bound empty level, its LUMO is a state of its box. The dipole is the whole cell's, and is positive where its positive end is on top. Bader's charges are from VASP's smooth valence density, in basins that critic2 found, and in tests lay up to 0.23 e from those of our DFT code (about 6% of Si's, and 10% of H's). ", "in_order": [{"state": "the surface before the step", "is": "a minimum", "stiff_vibrations_per_cm": [3324, 3342], "bonded_neighbours_Å": {"Ga73": "N79 1.93, N68 1.94, N95 1.94, N92 1.94", "N95": "H119 1.03, Ga73 1.94, Ga78 1.95, Ga89 1.96"}, "bader_charges_e": {"Ga73": 1.63, "N95": -1.53}, "gap_eV": {"r²SCAN+rVV10": 2.56, "HSE06-D3(BJ)": 3.57}, "band_edges_from_the_vacuum_eV": {"r²SCAN+rVV10": {"highest_filled": -5.09, "lowest_empty": -2.53}, "HSE06-D3(BJ)": {"highest_filled": -5.74, "lowest_empty": -2.17}}, "dipole_e_Å": 0.31}, {"state": "the arriving gas", "is": "a molecule of HF", "lengths_Å": {"F145–H146": 0.92}, "stiff_vibrations_per_cm": [4055], "bonded_neighbours_Å": {"F145": "H146 0.92", "H146": "F145 0.92"}, "bader_charges_e": {"F145": -0.77, "H146": 0.77}, "homo_lumo_gap_eV": {"r²SCAN+rVV10": 9.72, "HSE06-D3(BJ)": 10.73}}, {"state": "the adsorbed complex", "is": "a minimum off the path, the lowest that was found with the gas whole, which may lie at another site", "energy_eV": -0.66, "lengths_Å": {"F145–H146": 1.04, "H146–N100": 1.43, "H146–Ga86": 2.61}, "stiff_vibrations_per_cm": [1913, 3304, 3351], "bonded_neighbours_Å": {"Ga86": "N100 1.92, N80 1.94, N82 1.94, N92 1.95", "N100": "H101 1.02, H102 1.02, Ga86 1.92", "F145": "H146 1.04", "H146": "F145 1.04"}, "bader_charges_e": {"Ga86": 1.65, "N100": -1.42, "F145": -0.81, "H146": 0.68, "sum over the atoms from the gas": -0.14}, "gap_eV": {"r²SCAN+rVV10": 2.57, "HSE06-D3(BJ)": 3.58}, "dipole_e_Å": 0.02}, {"state": "the surface after the step", "is": "a minimum", "energy_eV": -1.18, "lengths_Å": {"N95–H146": 1.04, "F145–H146": 1.71, "Ga73–F145": 3.14}, "stiff_vibrations_per_cm": [1444, 2189, 3111, 3381], "bonded_neighbours_Å": {"Ga73": "N95 1.93, N68 1.94, N92 1.94, N79 1.95", "N95": "H146 1.04, Ga78 1.92, Ga73 1.93, Ga89 1.95", "F145": "none", "H146": "N95 1.04"}, "bader_charges_e": {"Ga73": 1.64, "N95": -1.58, "F145": -0.82, "H146": 0.52, "sum over the atoms from the gas": -0.3}, "gap_eV": {"r²SCAN+rVV10": 2.57, "HSE06-D3(BJ)": 3.58}, "band_edges_from_the_vacuum_eV": {"r²SCAN+rVV10": {"highest_filled": -5.42, "lowest_empty": -2.85}, "HSE06-D3(BJ)": {"highest_filled": -6.08, "lowest_empty": -2.5}}, "dipole_e_Å": 0.13, "other_bonds_since_the_reactants": "N112–H119 formed, and N95–H119 parted"}]}, "structures": {"about": "Positions in Å of the reacting groups and the atoms that hold them, with the vacuum along +z. The minima and saddles are r²SCAN+rVV10's. The slab is periodic in its plane, so two bonded atoms may be printed a cell apart.", "the surface before the step": "N68 -2.17 3.99 14.79; Ga73 -2.48 4.57 16.61; Ga78 -5.27 3.05 16.62; N79 -3.41 6.26 16.64; Ga89 -2.62 1.48 17.61; N92 -0.75 4.73 17.50; N95 -3.54 3.21 17.50; H119 -3.72 3.58 18.44", "the surface after the step": "N68 -2.16 3.99 14.78; Ga73 -2.47 4.54 16.62; Ga78 -5.26 3.05 16.63; N79 -3.40 6.25 16.65; Ga89 -2.62 1.48 17.58; N92 -0.75 4.71 17.50; N95 -3.54 3.19 17.47; H119 -4.04 5.02 19.65; F145 -2.76 4.36 19.74; H146 -3.51 3.52 18.45"}, "notes_on_the_results": {"doubts": ["By the surface after the step, N95–H119 parted too. The search didn't ask for that, and the energies include it.", "One of the potential's lowest adsorbed complexes reacted as DFT relaxed it, by this step or another, so there may be a way with no barrier."]}, "run_times": ["search for the step's paths with the learned potential PET-MAD and D3(BJ), 2 runs (146 atoms): 11,340 to 12,487 s each on 16 vCPUs (AMD EPYC).", "starts for a second search with the learned potential PET-MAD and D3(BJ), 2 runs (146 atoms): 221 to 426 s each on 8 vCPUs (AMD EPYC, Intel Xeon).", "searches for saddles and their ends with a learned potential, and not DFT, 2 runs (146 atoms): 72 to 198 s each on one shared H100.", "single points on a second search's paths with the learned potential PET-MAD and D3(BJ), 2 runs (146 atoms): 86 to 97 s each on 4 vCPUs (AMD EPYC, Intel Xeon).", "r²SCAN+rVV10 relaxation in VASP, with the learned potential PET-MAD choosing the steps (144 atoms): 1,279 s on 16 vCPUs (AMD EPYC).", "r²SCAN+rVV10 single point in VASP, after a rough start in RPBE, 8 runs (144 to 146 atoms): 322 to 604 s each on 32 vCPUs (AMD EPYC, Intel Xeon).", "r²SCAN+rVV10 relaxation of a molecule in VASP, with the learned potential PET-MAD choosing the steps (2 atoms): 112 s on 8 vCPUs (AMD EPYC).", "r²SCAN+rVV10 single point of a molecule in VASP, after a rough start in RPBE (2 atoms): 94 s on 8 vCPUs (AMD EPYC).", "r²SCAN+rVV10 search for saddles and their ends in VASP, with the learned potential PET-MAD choosing the steps, 2 runs (146 atoms): 4,590 to 5,338 s each on 32 vCPUs (AMD EPYC, Intel Xeon).", "r²SCAN+rVV10 relaxation in VASP, with the learned potential PET-MAD choosing the steps, 7 runs (146 atoms): 510 to 2,935 s each on 32 vCPUs (AMD EPYC, Intel Xeon).", "search for the lowest product with the learned potential PET-MAD and D3(BJ) (146 atoms): 686 s on 16 vCPUs (AMD EPYC).", "rev-vdW-DF2 single point of a molecule in VASP, after a rough start in RPBE (2 atoms): 34 s on 8 vCPUs (AMD EPYC).", "RPBE single point of a molecule in VASP, after a rough start in RPBE (2 atoms): 20 s on 8 vCPUs (AMD EPYC).", "HSE06-D3(BJ) single point of a molecule in VASP, after a rough start in RPBE (2 atoms): 30 s on 8 vCPUs (AMD EPYC).", "rev-vdW-DF2 single point in VASP, after a rough start in RPBE, 3 runs (144 to 146 atoms): 272 to 656 s each on 16 vCPUs (AMD EPYC, Intel Xeon).", "RPBE single point in VASP, after a rough start in RPBE, 3 runs (144 to 146 atoms): 241 to 350 s each on 16 vCPUs (AMD EPYC).", "HSE06-D3(BJ) single point in VASP, after a rough start in RPBE, 3 runs (144 to 146 atoms): 787 to 925 s each on 32 vCPUs (AMD EPYC, Intel Xeon).", "r²SCAN+rVV10 force constants by finite differences in VASP, 3 runs (144 to 146 atoms): 6,683 to 9,008 s each on 32 vCPUs (AMD EPYC, Intel Xeon).", "r²SCAN+rVV10 force constants by finite differences in VASP (2 atoms): 263 s on 8 vCPUs (AMD EPYC)."]}